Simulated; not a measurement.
{"formula": "Bi2NiTeO8", "space_group": "Cmmm", "property": "plasma frequency and Fermi velocity", "method": {"name": "r²SCAN+U (U = 2.4 eV on Ni)", "program": "The DFT code and BoltzTraP2 26.3.1", "known_error": "In our tests on 28 metals, its plasma frequencies missed the measured ones by 13% in the median and were mostly too high, most of all in the magnets Fe and FeSn, at 1.7 and 2.6 times the measured."}, "notes": ["BoltzTraP2 interpolated the bands from 3720 irreducible k-points. The sums over the Fermi surface are at 300 K, without spin–orbit coupling. The plasma frequency is Drude's, unscreened. All electrons are taken to have one mean free path λ, which isn't calculated. Correlations that make electrons heavier are left out.", "These figures depend on the U, and this method can leave a real Mott insulator metallic.", "These are the figures of the magnetic order that is given, and can change much with that order.", "The remaining notes are on the crystal's structure and ground state.", "r²SCAN+U can choose the wrong magnetic order, or give one to a crystal that really has none."], "caution": "The crystal's structure or ground state is in some doubt; see the notes after the results.", "structure": {"cell": {"a": 6.802, "b": 6.958, "c": 6.695}, "sites": [["Bi", "4k", 0, 0, 0.2434], ["Ni", "2b", 0.5, 0, 0], ["Te", "2c", 0.5, 0, 0.5], ["O", "4g", 0.2067, 0, 0], ["O", "4h", 0.2146, 0, 0.5], ["O", "8n", 0, 0.3202, 0.2769]], "relaxed_in": "r²SCAN+U (U = 2.4 eV on Ni)", "starting_structure": "a calculated one from the Alexandria database"}, "values": {"plasma_frequency_eV": 1.93, "rms_fermi_velocity_1e5_m_per_s": 2.99, "resistivity_times_mean_free_path_1e-16_ohm_m2": 42.6, "lowest_plasma_frequency_eV": 1.13, "highest_plasma_frequency_eV": 2.26, "resistivity_times_mean_free_path_along_best_axis_1e-16_ohm_m2": 30.5, "resistivity_times_mean_free_path_along_worst_axis_1e-16_ohm_m2": 105}, "ground_state": {"method": "r²SCAN+U", "program": "dft", "energy_above_hull_meV_per_atom": 118, "magnetic_order": "antiferromagnetic", "kind_of_order_is_decided_in_this_method": false}, "notes_on_the_results": {"notes": ["The plasma frequency is 2.26 eV along c, 2.19 along b and 1.13 along a, with a root mean square of 1.93. On their own k-mesh, these sums have 0.21 states per eV and atom at the Fermi level.", "The resistivity times λ is 30.5 × 10⁻¹⁶ Ω m² along c, 35.7 along b and 105 along a, with a harmonic mean of 42.6.", "The remaining notes are on the crystal's structure and ground state.", "The magnetic order is undecided, since the lowest states are too close to rank with confidence.", "The crystal comes out as a metal with its U, which suits insulators: a U favours moments, and an order of charges or orbitals that would open a gap can be missed."]}, "run_times": {"this_property": ["r²SCAN+U single point with band energies, 19 runs (24 atoms, 288 k-points, spin-polarised): from 43 s (bands at 74 k-points) to 1.8 min (bands at 453 k-points) on 16 vCPUs (AMD EPYC), summing to 26 min.", "BoltzTraP2, band interpolation and Boltzmann transport, 4 runs (24 atoms, 8 bands): from 3 s (74 irreducible k-points) to 9 s (1,358 irreducible k-points) on 4 vCPUs (AMD EPYC), summing to 19 s.", "BoltzTraP2, band interpolation and Boltzmann transport (24 atoms, 8 bands, 3,720 irreducible k-points): 30 s on 32 vCPUs (AMD EPYC).", "Together these used 7.3 vCPU-hours."]}}